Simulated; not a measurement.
{"formula": "BaHf(AsO4)2", "space_group": "P-3", "property": "band gap under pressure", "method": {"name": "r²SCAN, from cells of slightly less and more volume with the shape and atoms relaxed, at 0 K", "program": "dft", "known_error": "In our tests of r²SCAN on nine mostly stiff crystals without moments, the gap's dE/d ln V was on average 1.0 eV from the measured one and its dE/dP 7 meV per GPa, though a soft crystal's error per GPa can be many times that."}, "notes": ["The slopes leave out spin–orbit coupling, which can change them.", "The remaining notes are on the crystal's structure and ground state.", "The gap in r²SCAN is typically 20 to 30% too narrow, by our tests."], "caution": "The crystal's structure or ground state is in some doubt; see the notes after the results.", "structure": {"cell": {"a": 5.273, "c": 7.719}, "sites": [["Ba", "1a", 0, 0, 0], ["Hf", "1b", 0, 0, 0.5], ["As", "2d", "1/3", "2/3", 0.2596], ["O", "2d", "1/3", "2/3", 0.0452], ["O", "6g", 0.0741, 0.3352, 0.3333]], "relaxed_in": "r²SCAN", "starting_structure": "a calculated one from the Alexandria database"}, "values": {"gap_slope_with_pressure_meV_per_GPa": 63.3, "gap_slope_with_log_volume_eV": -2.2, "least_direct_gap_slope_with_log_volume_eV": -1.42, "hydrostatic_bulk_modulus_GPa": 34.8}, "ground_state": {"method": "r²SCAN", "program": "dft", "energy_above_hull_meV_per_atom": 14, "band_gap_eV": 4.94, "band_gap_with_spin_orbit_eV": 4.94, "magnetic_order": "none"}, "notes_on_the_results": {"notes": ["With 2% less and more volume (steps of 0.02 in ln V), and the shape and atoms relaxed, the pressure changes by +0.73 and −0.66 GPa, which is a bulk modulus of 34.8 GPa. Each 1% of volume changes a by 0.43% and c by 0.13%.", "The r²SCAN gap changes by +43 meV when squeezed and by −45 meV when stretched, so dE/d ln V is −2.20 eV and dE/dP is 63.3 meV per GPa.", "The least direct gap changes by +27 meV when squeezed and by −30 meV when stretched, so its dE/d ln V is −1.42 eV and its dE/dP is 40.8 meV per GPa.", "The remaining notes are on the crystal's structure and ground state.", "The crystal lies 14 meV per atom above another structure of this formula, one from OQMD in space group C2/m."]}, "run_times": {"this_property": ["r²SCAN relaxation in a fixed cell, 7 runs (12 atoms, 192 k-points): from 5 s (4 steps) to 11 s (5 steps) on 16 vCPUs (AMD EPYC), summing to 58 s.", "r²SCAN single point with band energies, 3 runs (12 atoms, 48 k-points, bands at 49 k-points): 13 to 17 s each on 4 vCPUs, summing to 46 s.", "Together these used 19 vCPU-minutes."]}}